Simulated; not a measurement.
{"step": "cyclo[C(CH2CH2)CHCHCHCH]* + O* → cyclo[C(CHCH2)CHCHCHCH]* + OH*", "face": "Mo(110)", "about": "Part of a network of reactions for the thermal atomic layer deposition of Mo on itself. The slab was cut from the crystal at rev-vdW-DF2's lattice (a = 3.149 Å), and is 6.7 Å thick, with its lowest 50% of atoms held. In rev-vdW-DF2's tests of this slab with Cl, CO and an adatom, a finer k-mesh than the energies' moved an energy of adsorption by up to 0.03 eV (1.5%), a wider cell (where the site was the same) by 0.02 eV (0.8%), and more held layers by 0.02 eV (0.9%), where the percentages are of those energies' mean size. ", "method": "Plane-wave PAW DFT in our DFT code. rev-vdW-DF2 made the structures and vibrations, from starts that learned potentials proposed, and r²SCAN+rVV10, optB88-vdW and RPBE are single points on those structures. optB88-vdW is close kin to rev-vdW-DF2, so their agreement shows little, and RPBE has no dispersion, so it binds large fragments too weakly. A star marks what is adsorbed. Each fragment is alone in its cell on a clean face, where a film that grows is crowded and rough. Energies are electronic, with no zero-point energy unless they say so. The slab is Mo64, with its lowest 32 atoms held, in a cell of 1.12 nm² by 22.5 Å, with a dipole correction. Its k-mesh is 2×2 shifted for structures and 3×3 for energies, which are extrapolated from a Gaussian smearing of 0.2 eV. Each energy had a search for lower electronic states. rev-vdW-DF2's also tested for a magnet, and the other methods have spin only where it found one. Wavenumbers are with the slab held still, so by the reduced mass the stretch of a bond to one of its atoms is too low, by up to about half where that atom is much the lighter. Reactants and products are each at their lowest found, and apart, from runs that aren't among those timed here. Atoms count as bonded within 1.22 times the sum of their covalent radii plus 0.1 Å, and hollows of different stacking aren't told apart.", "search": "The learned potential PET-MAD began 18 scans and 40 guesses with the bonds half made, and refined the lowest, which it also tried at 24 other places. Another learned potential climbed from 32 copies of the lowest tops. DFT tried 4 of the lowest paths, and a lower one may exist. Moves between sites and conformers are taken to be faster than the step. One calculator jumped between all these structures, which is the likely cause of any warning on its trajectory's energy.", "known_errors": ["Against 15 barriers of small molecules on Ru, Rh, Ir and NiAl, derived from measurements (three are those of functionals that match molecular beams, one of them RPBE), the mean absolute error was 0.41 eV (46% of the mean size) in rev-vdW-DF2, 0.50 (55%) in r²SCAN+rVV10, 0.35 (39%) in optB88-vdW and 0.16 (18%) in RPBE. On average rev-vdW-DF2 put the 7 from the gas 0.56 eV (77%) too low, the 5 splittings on the surface 0.29 eV (31%) too low and the 3 recombinations 0.28 eV (22%) too high. In rev-vdW-DF2, 29 differences between them of over 0.2 eV (0.87 on average) were 58% off, and 86% had the right sign. So rev-vdW-DF2 missed our pass mark (0.2 eV and 25%, with differences under 50% off and 85% right in sign). RPBE met it. Trends between faces are barely tested. No measured case had a halogen, a precursor or a large ligand, or was on Mo or a silicide.", "A random 162 steps were searched again on PET-MAD alone, about three times as hard and from another seed. In rev-vdW-DF2 its top was over 0.1 eV lower (about 14% of a typical barrier) in 24, and that much higher in 11. Only 10 of the lower ones were converged saddles that lead to the products, and those were at most 0.5 eV lower.", "As a test of the program alone, VASP made r²SCAN+rVV10 single points on the same structures for 1099 steps of smaller fragments without spin. Its barriers differed from our DFT code's by a mean 0.004 eV (0.6% of their mean size), and by at most 0.03."], "outcome": "The top is a saddle that was converged on DFT's forces, with a negative curvature along its mode. DFT relaxations from its two sides gave the structures before and after it. Those could stop at 0.05 eV/Å, so either may be a shelf and no true minimum.", "top_above_the_reactants_eV": {"rev-vdW-DF2": 1.14, "r²SCAN+rVV10": 1.16, "optB88-vdW": 1.26, "RPBE": 1.27, "range": "0.13 eV, 11% of their mean size (0.12 eV without RPBE)"}, "reaction_energy_eV": {"rev-vdW-DF2": 0.23, "r²SCAN+rVV10": 0.18, "optB88-vdW": 0.28, "RPBE": 0.31, "range": "0.13 eV, 52% of their mean size (0.10 eV without RPBE)", "signs": "agree"}, "rates": {"about": "By transition-state theory, at kT/h over the highest in free energy of the top and the two sides, with no tunnelling, diffusion or count of equivalent paths. Where two fragments meet, a constant is per site, and is to be multiplied by both coverages. The adsorbate's atoms vibrate harmonically on a rigid slab, with imaginary modes and those under 50 cm⁻¹ raised to that, which understates the entropy of what is loosely bound.", "°C": [200, 300, 400], "forward": {"rev-vdW-DF2_zero_point_change_to_the_top_eV": -0.2, "rev-vdW-DF2_prefactor_over_the_top_at_300_°C_per_s": "1.1e+13", "log10_rate_constant_per_s": {"rev-vdW-DF2": [2.9, 4.8, 6.1], "r²SCAN+rVV10": [2.7, 4.6, 5.9], "optB88-vdW": [1.7, 3.8, 5.2], "RPBE": [1.5, 3.6, 5.1], "range": [1.4, 1.2, 1.0], "range_without_RPBE": [1.2, 1.0, 0.9]}}, "backward": {"rev-vdW-DF2_zero_point_change_to_the_top_eV": -0.18, "rev-vdW-DF2_prefactor_over_the_top_at_300_°C_per_s": "8.7e+12", "log10_rate_constant_per_s": {"rev-vdW-DF2": [5.1, 6.5, 7.5], "r²SCAN+rVV10": [4.3, 5.9, 7.0], "optB88-vdW": [4.4, 5.9, 7.0], "RPBE": [4.5, 6.0, 7.1], "range": [0.8, 0.6, 0.5], "range_without_RPBE": [0.8, 0.6, 0.5]}}}, "in_rev-vdW-DF2": {"apart": {"cyclo[C(CH2CH2)CHCHCHCH]*": "C to 2 Mo (×5); H to 1 Mo; C to 1 Mo", "O*": "O to 3 Mo", "cyclo[C(CHCH2)CHCHCHCH]*": "C to 3 Mo; C to 1 Mo (×4); C to 2 Mo (×2)", "OH*": "O to 3 Mo"}, "along_the_path": {"before": {"eV_against_the_top_on_the_structures_mesh": -1.19, "parting_C4–H5_Å": 1.1, "forming_H5–O16_Å": 2.44, "bonded": "C to 2 Mo (×5); H to 1 Mo; C to 1 Mo; O to 3 Mo"}, "top": {"eV_against_the_top_on_the_structures_mesh": 0.0, "parting_C4–H5_Å": 1.62, "forming_H5–O16_Å": 1.22, "bonded": "C to 2 Mo (×5); C to 1 Mo (×2); O to 3 Mo"}, "after": {"eV_against_the_top_on_the_structures_mesh": -0.7, "parting_C4–H5_Å": 3.04, "forming_H5–O16_Å": 0.97, "bonded": "C to 2 Mo (×5); C to 1 Mo (×2); O to 3 Mo"}}, "at_the_top": {"bonds_to_the_slab_Å": {"C1–Mo(s)": [2.31, 2.41], "C4–Mo(s)": [2.37], "C7–Mo(s)": [2.29, 2.65], "C8–Mo(s)": [2.32, 2.5], "C10–Mo(s)": [2.37, 2.5], "C12–Mo(s)": [2.42, 2.48], "C14–Mo(s)": [2.21], "O16–Mo(s)": [2.1, 2.13, 2.24]}, "own_bonds_Å": {"C1–C4": 1.5, "C4–C7": 1.46, "C7–C8": 1.48, "C8–C10": 1.5, "C10–C12": 1.48, "C7–C14": 1.45, "C12–C14": 1.46, "H5–O16": 1.22}, "bader_charge_e": -2.29, "bader_charges_e": {"C1": -0.37, "C4": -0.24, "C7": -0.16, "C8": -0.27, "C10": -0.27, "C12": -0.25, "C14": -0.19, "O16": -1.14}, "work_function_eV": {"clean": 4.84, "with_it": 4.03}, "d_band_centre_of_the_bonded_atoms_when_clean_eV": -0.21, "largest_move_of_a_slab_atom_Å": 0.19, "wavenumbers_cm-1": "1304i 138 140 182 188 256 265 286 316 349 383 421 437 471 499 524 557 580 665 717 724 765 785 859 884 905 931 943 978 1010 1028 1049 1114 1165 1190 1207 1248 1264 1290 1345 1373 2675 2926 2963 3035 3049 3058 3099", "structure_Å": "C1 0.00 0.00 2.03; H2 -0.88 0.27 2.64; H3 0.16 -1.10 2.23; C4 1.22 0.83 2.30; H5 0.71 2.19 1.59; H6 1.16 1.53 3.15; C7 2.53 0.19 2.17; C8 3.76 1.00 2.07; H9 3.84 1.93 2.65; C10 4.91 0.05 2.07; H11 5.80 0.29 2.66; C12 4.33 -1.31 2.15; H13 4.87 -2.15 2.61; C14 2.88 -1.21 2.30; H15 2.28 -1.95 2.83; O16 -0.25 2.90 1.36; Mo(s) 0.21 -1.36 0.05; Mo(s) -0.74 1.10 0.13; Mo(s) 2.16 1.22 0.16; Mo(s) 2.94 -1.41 0.10; Mo(s) 4.80 1.20 0.00; Mo(s) 5.66 -1.33 0.13; Mo(s) 1.17 3.79 0.04; Mo(s) -1.62 3.81 0.05"}}, "run_times": ["a search for a fragment's poses with the learned potential PET-MAD (79 atoms): 304 s on 16 vCPUs (AMD EPYC).", "a search for a step's saddles with the learned potential PET-MAD (80 atoms): 959 s on 16 vCPUs (AMD EPYC).", "rev-vdW-DF2 search for a saddle and its ends in our DFT code, with the learned potential PET-MAD choosing the steps, 2 runs (80 atoms): 505 to 1,306 s each on 16 vCPUs (AMD EPYC, Intel Xeon).", "rev-vdW-DF2 relaxation of a slab in our DFT code (64 atoms): 29 s on 16 vCPUs (AMD EPYC).", "rev-vdW-DF2 single point on a slab in our DFT code, with a search for lower electronic states, 3 runs (64 to 80 atoms): 19 to 948 s each on 16 vCPUs (AMD EPYC, Intel Xeon).", "r²SCAN+rVV10 single point on a slab in our DFT code, with a search for lower electronic states, 2 runs (64 to 80 atoms): 123 to 514 s each on 16 vCPUs (AMD EPYC, Intel Xeon).", "optB88-vdW single point on a slab in our DFT code, with a search for lower electronic states, 2 runs (64 to 80 atoms): 37 to 66 s each on 16 vCPUs (AMD EPYC).", "RPBE single point on a slab in our DFT code, with a search for lower electronic states, 2 runs (64 to 80 atoms): 32 to 42 s each on 16 vCPUs (AMD EPYC).", "searches for saddles and their ends with a learned potential, and not DFT (80 atoms): 12 s on one shared H100.", "rev-vdW-DF2 force constants of an adsorbate by finite differences in our DFT code, 3 runs (80 atoms): 390 to 1,769 s each on 16 vCPUs (AMD EPYC, Intel Xeon)."]}